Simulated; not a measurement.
{"formula": "ZrSe2", "space_group": "P-3m1", "property": "point defect", "of": {"defect": "N on Se's site"}, "method": {"name": "HSE06 supercell at one k-point, with the atoms held where r²SCAN+rVV10 left them after a search in PBEsol, and corrected for its size", "program": "VASP 6.6.1, with our DFT code for the band gap and the permittivities, and pydefect 0.10.1 for the correction", "known_error": "Only two deep acceptors' levels were checked, which were 0.06 and 0.13 eV deeper than measured."}, "notes": ["Charges from +1 to −1 were calculated, in a supercell of 54 atoms whose images lie 11.4 Å apart. There, at one mean-value k-point, away from Γ, VASP relaxed seven defect structures with PBEsol, and then, with r²SCAN+rVV10, the best at each charge that the defect held. A relaxation stops, often at its first step in the second functional, once it is predicted to gain under 4 meV more in the first or 8 meV in the second, and that gain is counted. One that runs out of steps may have up to 50 meV left. The size correction (after Kumagai and Oba) uses a static permittivity of 7 to 58 by axis.", "Only the nearest neighbours are listed, so longer bonds may be left out.", "A shallow level's depth isn't the hybrid's own, since the model takes its mass and permittivity from the study in r²SCAN."], "caution": "Some of these results are doubtful; see the notes after them.", "structure": {"cell": {"a": 3.788, "c": 6.183}, "sites": [["Zr", "1a", 0, 0, 0], ["Se", "2d", "1/3", "2/3", 0.2537]], "relaxed_in": "r²SCAN+rVV10", "starting_structure": "a calculated one from the Materials Project"}, "values": {"host_band_gap_eV": 0.96, "stable_charges": [0, -1], "transition_levels": [{"charges": "0/-1", "above_valence_band_eV": 0.0, "below_conduction_band_eV": 0.96, "kind": "shallow acceptor"}]}, "ground_state": {"method": "r²SCAN+rVV10", "program": "our DFT code", "energy_above_hull_meV_per_atom": 0, "magnetic_order": "none"}, "notes_on_the_results": {"notes": ["VASP then ran HSE06 on two of the defect's structures and on the perfect cell, with the atoms held. Those are the states that were stable in r²SCAN or might become so, and the hybrid hasn't tested any other charge. The valence-band top is the perfect cell's highest level, moved by r²SCAN's step from its k-point to the true top, and the gap of 1.0 eV is HSE06's by our DFT code.", "As the Fermi level rises through the gap, the defect's charge goes from 0 to −1. (0/−1) is shallow: no deeper state of its hole was found, and a hydrogen-like model with a calculated band mass of 0.46 free-electron masses binds it by under 0.01 eV. No positive state was found to be stable in the gap.", "Counting from the valence-band top, the study from r²SCAN+rVV10's energies, in the same gap, has (0/−1) shallow, under 0.01 eV from the valence-band top by a hydrogen-like model.", "At a charge of −1, it has 3 Zr at 2.06 Å, where Se had 3 Zr at 2.69 Å, and lies 0.9 Å off the site.", "In HSE06 some of the charge is in a band at a charge of 0, so that state is left out.", "These further numbers aren't settled. A state at a charge of 0 isn't counted, since some of the charge is in a band. If it is counted, then by HSE06's own states, at 0 and −1, (0/−1) lies 0.14 eV inside the valence band. The energy of so spread a hole depends on the cell. At its one k-point, the perfect crystal's highest filled level lies 0.24 eV below the valence-band top, and the hole gains up to 0.09 eV by exchange with itself.", "The remaining notes are on the crystal's structure and ground state.", "At its size, the gap in r²SCAN+rVV10 is typically 20 to 40% too narrow, by our tests, and can be under half the real one."]}, "run_times": {"this_property": ["Our DFT code, r²SCAN single point, 2 runs (3 atoms): 5 s (144 k-points) and 7 s (576 k-points) on 4 vCPUs (Intel Xeon).", "Our DFT code, r²SCAN single point with band energies, 4 runs (3 atoms): from 4 s (320 k-points, bands at 12 k-points) to 9 s (320 k-points, bands at 33 k-points) on 4 vCPUs, summing to 25 s.", "Our DFT code, HSE06 single point with band energies (3 atoms, 240 k-points, bands at 3 k-points): 26 s on 16 vCPUs (AMD EPYC).", "Our DFT code, r²SCAN DFPT Γ-point phonons, permittivity and Born charges with their ground state (3 atoms, 320 k-points, 1,352-point k-mesh for the density and further k-points of its own for the field's response): 45 s on 4 vCPUs (AMD EPYC).", "pydefect, finite-size charge corrections, 7 runs: 2 to 3 s each on 4 vCPUs, summing to 15 s.", "Its runs, timed or not, include those on the perfect crystal, and the semilocal search for the defect's structures."]}}